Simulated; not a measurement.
{"formula": "Ba4MgSi2N6", "space_group": "Fddd", "property": "electric field gradients and quadrupole couplings", "method": {"name": "r²SCAN", "program": "dft", "known_error": "In our tests on 74 crystals, 83 quadrupole couplings of various elements lay typically 10% from the measured ones, and within 25% four times in five, though small ones can be far off."}, "notes": ["The gradients are for atoms at rest. Vzz is the tensor's principal value of largest size. A coupling is the size of eQVzz/h, for the isotope's tabulated quadrupole moment Q (Stone, IAEA, INDC(NDS)-0833, 2021). A site's number counts its element's sites in the structure's order.", "The remaining notes are on the crystal's structure and ground state.", "The gap in r²SCAN is typically 20 to 30% too narrow, by our tests."], "values": {"sites": {"Ba1": {"Vzz_1e21_V_per_m2": -7.94, "asymmetry": 0.16, "isotope": "137Ba", "quadrupole_coupling_size_MHz": 45.3, "highest_NQR_line_MHz": 22.7}, "Ba2": {"Vzz_1e21_V_per_m2": 8.27, "asymmetry": 0.77, "isotope": "137Ba", "quadrupole_coupling_size_MHz": 47.2, "highest_NQR_line_MHz": 25.8}, "Mg": {"Vzz_1e21_V_per_m2": 5.14, "asymmetry": 0.19, "isotope": "25Mg", "quadrupole_coupling_size_MHz": 24.7, "highest_NQR_line_MHz": 7.36}, "Si": {"Vzz_1e21_V_per_m2": 3.0, "asymmetry": 0.26}, "N1": {"Vzz_1e21_V_per_m2": 1.24, "asymmetry": 0.32, "Vzz_axis": "along a", "isotope": "14N", "quadrupole_coupling_size_MHz": 0.614, "highest_NQR_line_MHz": 0.509}, "N2": {"Vzz_1e21_V_per_m2": 0.8, "asymmetry": 0.71, "Vzz_axis": "at 79° to its shortest bond (to Si)", "isotope": "14N", "quadrupole_coupling_size_MHz": 0.397, "highest_NQR_line_MHz": 0.368}}}, "structure": {"origin_choice": 2, "cell": {"a": 7.891, "b": 11.363, "c": 20.412}, "sites": [["Ba", "16g", 0.125, 0.125, 0.2938], ["Ba", "16g", 0.125, 0.125, 0.4749], ["Mg", "8a", 0.125, 0.125, 0.125], ["Si", "16e", 0.4671, 0.125, 0.125], ["N", "16f", 0.125, 0.5099, 0.125], ["N", "32h", 0.0855, 0.3705, 0.4431]], "relaxed_in": "r²SCAN", "starting_structure": "a calculated one from the Materials Project"}, "ground_state": {"method": "r²SCAN", "program": "dft", "energy_above_hull_meV_per_atom": 0, "magnetic_order": "none"}, "notes_on_the_results": {"notes": ["By Löwdin's projections, N1's p orbital along the axis of Vzz holds 1.41 electrons, and the two across it 1.50 each on average; N2's p orbital along the axis of Vzz holds 1.49 electrons, and the two across it 1.49 each on average. These counts move charge from anions to cations, so they compare only between sites with like neighbours, and to about 0.03 electron. So small an imbalance says little about the gradient."]}, "run_times": {"this_property": ["r²SCAN single point with electric field gradients (26 atoms, 96 k-points): 9 s on 16 vCPUs (AMD EPYC).", "r²SCAN single point (26 atoms, 96 k-points): 14 s on 16 vCPUs (AMD EPYC).", "Together these used 6.1 vCPU-minutes."]}}